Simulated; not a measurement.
{"formula": "TlCr5Se8", "space_group": "C2/m", "property": "relaxed structure and ground state", "method": {"name": "r²SCANh", "program": "dft", "in_general": "The crystal is relaxed with density functional theory in a plane-wave PAW code, using r²SCANh, a hybrid of r²SCAN with a tenth of exact exchange, with spin. DFT starts from a learned potential's guess (PET-MAD or PET-OMat) where that lies near the starting structure, and from the starting structure too where the guess goes far. A few collinear magnetic orders are tried wherever a moment survives, and the relaxation keeps the starting symmetry unless such an order lowers it. All this is at 0 K, for perfectly ordered crystals, without zero-point energy, spin–orbit coupling, a Hubbard U or long-range dispersion forces. Here r²SCAN relaxes each crystal first and searches its magnetic orders. r²SCANh then relaxes it again on a coarser k-mesh, and its energy is corrected to the usual mesh by the change that r²SCAN shows between the two. That leaves an error of about 2 meV per atom in an insulator, and up to 20 in a metal. Where both functionals give a crystal no moments and a gap of over 0.15 eV, and r²SCAN shows that the coarser mesh displaces its structure, that is corrected in the same way.", "caveats": ["Spin–orbit coupling, which is left out, may narrow this gap. In our tests on 202 insulators with thallium, pooled over methods from PBE and r²SCAN to hybrids and G₀W₀, it took 0.15 eV off the gap in the median, and up to 1.0."]}, "structure": {"cell": {"a": 18.944, "b": 3.667, "c": 9.104, "beta": 105.37}, "sites": [["Tl", "2a", 0, 0, 0], ["Cr", "2d", 0, 0.5, 0.5], ["Cr", "4i", 0.1578, 0, 0.4744], ["Cr", "4i", 0.2045, 0, 0.8343], ["Se", "4i", 0.0762, 0, 0.6508], ["Se", "4i", 0.2621, 0, 0.3443], ["Se", "4i", 0.3299, 0, 0.0113], ["Se", "4i", 0.4165, 0, 0.6772]], "relaxed_in": "r²SCANh", "starting_structure": "a measured one from the Crystallography Open Database", "before_relaxation": {"space_group": "C2/m", "cell": {"a": 18.699, "b": 3.594, "c": 8.942, "beta": 104.7}, "sites": [["Tl", "2a", 0, 0, 0], ["Cr", "2d", 0, 0.5, 0.5], ["Cr", "4i", 0.1571, 0, 0.4819], ["Cr", "4i", 0.2046, 0, 0.8336], ["Se", "4i", 0.0738, 0, 0.6613], ["Se", "4i", 0.2604, 0, 0.3425], ["Se", "4i", 0.3319, 0, 0.007], ["Se", "4i", 0.415, 0, 0.6789]]}}, "values": {"volume_Å3_per_atom": 21.78, "density_g_per_cm3": 5.97, "formation_energy_eV_per_atom": -0.896, "band_gap_eV": 1.01, "least_direct_gap_eV": 1.13, "magnetic_order": "ferromagnetic", "net_spin_moment_μB_per_formula_unit": 15.0, "largest_atomic_spin_moment_μB": 3.0}, "measured": ["Measured at an unlisted temperature: a = 18.699 Å, b = 3.594 Å, c = 8.942 Å and β = 104.70° (Klepp and Boller, Journal of Solid State Chemistry 48, 388, 1983; COD 1536714). The relaxed volume is 4.9% larger. In the measured cell, the relaxed fractional coordinates put every atom within 0.12 Å of its measured place."], "notes_on_the_results": {"notes": ["Relaxed TlCr₅Se₈: space group C2/m, 14 atoms in the primitive cell, 21.78 Å³ per atom, 5.97 g/cm³", "Neighbours: Tl has 10 Se (4 at 3.47, 4 at 3.73 and 2 at 3.82 Å) and 2 Tl at 3.67 Å. Cr1 has 6 Se (4 at 2.51 and 2 at 2.54 Å) [CrSe₆ octahedron, angles 86 to 94°]. Cr2 and Cr3 have 6 Se at 2.49 to 2.66 Å [CrSe₆ octahedron, angles 84 to 98°]. Se1 has 4 Cr (3 at 2.51 and 1 at 2.56 Å) and 1 Tl at 3.82 Å. Se2 has 5 Cr (1 at 2.56, 2 at 2.64 and 2 at 2.66 Å). Se3 and Se4 have 3 Cr at 2.49 to 2.54 Å and 2 Tl at 3.47 to 3.73 Å. The shortest Cr–Cr distance is 3.16 Å.", "Formation energy: −0.896 eV per atom, from hcp Tl (space group P6_3/mmc), antiferromagnetic bcc Cr (space group Im-3m) and trigonal Se (space group P3_121).", "Magnetism: ferromagnetic, with a net moment of 15.00 μB per formula unit (μ₀M = 0.573 T). The moments within atomic spheres, whose radii are about 0.4 of each atom's shortest bond and so grow with it, are Cr1 2.94, Cr2 3.00, Cr3 3.00, Se1 −0.13, Se2 −0.11, Se3 −0.17, Se4 −0.14 μB. r²SCAN searched the magnetic orders from 27 collinear starts, and its best with opposed spins was then relaxed in r²SCANh too. In r²SCANh that lies 4.2 meV per Cr above parallel spins. In r²SCAN itself, the best order with opposed spins lies 3.5 meV per Cr above parallel spins.", "r²SCAN had relaxed the crystal to 21.74 Å³ per atom.", "Band gap (r²SCANh): 1.01 eV, indirect, from the zone-boundary point k = (0, 0, 0.5) to a point near k = (1, 0.47, −0.5). Both edges belong to the majority spin. The least direct gap within one spin is 1.13 eV, at a point near k = (0, 0.16, 0). Spin–orbit coupling, which is left out, may narrow this gap. In our tests on 202 insulators with thallium, pooled over methods from PBE and r²SCAN to hybrids and G₀W₀, it took 0.15 eV off the gap in the median, and up to 1.0. On this structure r²SCAN's gap is 0.43 eV, from the zone-boundary point k = (1, 0, −0.5) to a point near k = (1, 0.47, −0.5), and its least direct gap within one spin is 0.65 eV. Here k is in the reciprocal axes of the conventional cell."]}, "run_times": {"this_calculation": ["r²SCAN single point, 10 runs: from 11 s (14 atoms, 60 k-points, light settings) to 43 s (14 atoms, 60 k-points, spin-polarised, light settings) on 4 vCPUs, summing to 4.1 min.", "r²SCAN single point, 25 runs (spin-polarised): from 7 s (14 atoms, 80 k-points, light settings) to 45 s (28 atoms, 30 k-points, light settings) on 16 vCPUs, summing to 8.3 min.", "r²SCAN relaxation, 5 runs (spin-polarised): from 16 s (14 atoms, 144 k-points, 2 steps) to 33 s (28 atoms, 45 k-points, 6 steps) on 16 vCPUs (AMD EPYC), summing to 1.9 min.", "r²SCANh single point, 2 runs (14 atoms, spin-polarised): 30 s (36 k-points) and 39 s (20 k-points) on 16 vCPUs (AMD EPYC).", "r²SCANh single point (28 atoms, 10 k-points, spin-polarised): 94 s on 32 vCPUs (Intel Xeon).", "PBEsol+U single point, 12 runs (spin-polarised): from 9 s (14 atoms, 10 k-points) to 23 s (28 atoms, 5 k-points) on 4 vCPUs, summing to 3.3 min.", "PBEsol+U search for the lowest filling of the orbitals, 2 runs (spin-polarised, light settings): 14 s (14 atoms, 10 k-points) and 52 s (28 atoms, 5 k-points) on 4 vCPUs.", "r²SCANh single point (14 atoms, 20 k-points, spin-polarised): 2.4 min on 16 vCPUs (AMD EPYC).", "r²SCANh single point (28 atoms, 10 k-points, spin-polarised): 6.0 min on 32 vCPUs (AMD EPYC).", "r²SCANh relaxation (14 atoms, 20 k-points, spin-polarised, 5 steps): 79 s on 16 vCPUs (AMD EPYC).", "r²SCANh relaxation (28 atoms, 10 k-points, spin-polarised, 5 steps): 1.8 min on 32 vCPUs (AMD EPYC).", "r²SCAN single point with band energies, 3 runs (14 atoms, 144 k-points, spin-polarised): from 13 s (bands at 15 k-points) to 33 s (bands at 149 k-points) on 16 vCPUs (AMD EPYC), summing to 65 s.", "r²SCANh single point with band energies (14 atoms, 36 k-points, bands at 10 k-points, spin-polarised): 65 s on 16 vCPUs (AMD EPYC).", "Together these used 10 vCPU-hours."]}}